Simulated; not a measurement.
{"material": "Two layers of SnS₂, antiparallel, under a vertical pressure of 4 GPa", "series": ["Two layers of SnS₂, antiparallel: the vertical pressure changes"], "method": "Plane-wave PAW DFT in VASP, with static nuclei and a dipole correction, for a free-standing stack. It's relaxed in r²SCAN+rVV10 at 380 eV and 12×12 k-points, and again in each of rev-vdW-DF2, optB86b-vdW and LDA, on that method's own lattice. The lattice is the lone layer's. HSE06-D3(BJ) gives single points on the r²SCAN+rVV10 structures, at 350 eV and 9×9 k-points. Levels are generalised Kohn–Sham ones, on the mesh and the lines of symmetry, or for HSE06 on its mesh and at the main method's edges and valleys. Spin–orbit coupling is left out unless it's named, and starts with spin were tried in r²SCAN+rVV10. Each layer's type of structure is assumed, and it may never have been made in that form. The whole upper layer is shifted along the cell's long diagonal, and at each shift only its mean place in the plane is held. Each stacking keeps its symmetry, which in the hollows is threefold. Barriers and stresses are read from a Fourier series through those energies and slopes. The pressure is a constant force on the outermost atoms, whose work the energies include. Real bilayers switch by moving their walls, so the barrier gives no coercive field. The FFT grids are set by hand, so that compared runs share them, and VASP warns wherever one is under its accurate size.", "definitions": "In the eclipsed stacking the facing anions lie over each other, and the hollow ones are a third and two thirds of the cell's long diagonal from it. A stacking's letters are its planes' sites from the bottom, with capitals for the anions and a space between layers. Two layers are parallel if the sites run the same way from the first plane of each to its second. The binding energy is against the layers alone on the same lattice, per area of one interface, and a spacing is between the facing planes of atoms. The potential's step is the electrostatic potential in the vacuum above less that below, and so is positive where the dipole points up. An electron's vacuum level is that much higher below than above. The polarisation is the dipole per area, which is ε₀ times the step. The moved electrons are those that cross the middle of a gap as the layers are put together.", "known_errors": ["Against measurements, r²SCAN+rVV10's mean absolute error, as a share of their mean, is 16% for the steps of BN's and four dichalcogenides' parallel stacks of 2 to 6 layers (chiefly Wang et al., arXiv:2108.07659, and Cao et al., arXiv:2407.20303; 14 values, mostly too low; 18% in changes between like cases, with 13 of 16 the right way; mark met); 2.8% for a BN bilayer's steps up to 1.7 GPa (arXiv:2609.30491; 5 values, mostly too high; 13% in changes between like cases, with 10 of 10 the right way; mark met); 6% for the splittings at K between the layers of WSe₂ (2 values; 36% in changes between like cases, with 1 of 1 the right way; mark met); 7% for bilayers' shear modes (10 values, mostly too low; 29% in changes between like cases, with 4 of 4 the right way; mark met); 6% for their breathing modes (7 values, mostly too low; 48% in changes between like cases, with 5 of 5 the right way; mark met); 51% for a shear wall's width in WS₂ (Weston et al., arXiv:1911.12664, who don't define it; 1 value, too high; mark missed); 0.3% for hexagonal layers' lattice constants, against their bulk crystals' (11 values, mostly too high; 2.2% in changes between like cases, with 53 of 53 the right way; mark met); 1.6% for the distances between layers' middles, against their bulk crystals' (13 values, mostly too high; 3.4% in changes between like cases, with 67 of 67 the right way; mark met). The marks are our own, and were set beforehand.", "Barriers and binding energies weren't checked against measurements. In an early sample of these bilayers, the bridge's energy differs from the RPA's by 6% (40 cases, and 30% at worst) in r²SCAN+rVV10, and by 77% (40 cases, mostly above, and 124% at worst) in HSE06-D3(BJ). Neither the RPA nor HSE06-D3(BJ) has its own spacings, on which that energy depends steeply.", "The LDA has no long-range dispersion. Its binding energies in an early sample of bilayers differ from r²SCAN+rVV10's by 34% (144 cases, mostly below, and 50% at worst).", "In an early sample, Quantum ESPRESSO differs from VASP by 7% (47 cases, mostly below, and at worst −9.9 against +1.9 mV) in the step, and 11% (56 cases, mostly below, and 18% at worst) in the bridge's energy. Each such percentage is the sum of the differences' sizes over the sum of the values'. A later case can differ by more than the sample's worst.", "A Janus layer's own step differs between the codes through Quantum ESPRESSO's potentials, which were made for PBE. In one MoSSe layer its step is 11% under VASP's with PseudoDojo's and 5% over with SG15's, while harder potentials move VASP's by under 2%.", "Band edges and gaps weren't checked against measurements. These methods' gaps, HSE06's included, are usually under a free layer's quasiparticle gap."], "layers_from_the_bottom": [{"layer": "SnS₂", "structure": "octahedral (T)", "r²SCAN+rVV10": {"own_lattice_constant_A": 3.655, "strain_percent": 0.0, "size_of_its_own_step_V": 0.0}}], "symmetry": "The two hollow stackings are each other's mirror images, with the same energy and opposite dipoles. So only the first is listed, and the bridge and the eclipsed stacking have no vertical dipole.", "lattice_constant_A": {"r²SCAN+rVV10": 3.655, "rev-vdW-DF2": 3.676, "optB86b-vdW": 3.669, "LDA": 3.619}, "stackings": {"first hollow": {"sites": "AbC AcB", "spacing_A": {"r²SCAN+rVV10": 2.627, "rev-vdW-DF2": 2.502, "optB86b-vdW": 2.511, "LDA": 2.4}, "potential's_step_mV": {"r²SCAN+rVV10": 41.4, "rev-vdW-DF2": 61.2, "optB86b-vdW": 58.1, "LDA": 74.4, "HSE06-D3(BJ)": 37.1}, "upward_force_left_on_the_upper_layer_eV_per_A_per_cell": {"HSE06-D3(BJ)": -0.139}, "electrons_moved_up_1e12_per_cm2": {"r²SCAN+rVV10": [-1.45]}, "rise_of_the_mean_potential_at_the_atoms_between_the_layers_mV": {"r²SCAN+rVV10": 40.8, "rev-vdW-DF2": 61.0, "rev-vdW-DF2 with spin–orbit coupling": 61.3, "optB86b-vdW": 58.0, "LDA": 74.8, "HSE06": 34.5}, "shear_mode_of_rigid_layers_per_cm": {"r²SCAN+rVV10": 32.7, "rev-vdW-DF2": 34.8, "optB86b-vdW": 34.5, "LDA": 37.2}, "breathing_mode_of_rigid_layers_per_cm": {"r²SCAN+rVV10": 55.4, "rev-vdW-DF2": 56.1, "optB86b-vdW": 55.8, "LDA": 59.2}, "gap_eV": {"r²SCAN+rVV10": 1.685, "rev-vdW-DF2": 1.169, "rev-vdW-DF2 with spin–orbit coupling": 1.164, "optB86b-vdW": 1.207, "LDA": 1.097, "HSE06": 2.24}, "valence_and_conduction_edges_against_the_vacuum_above_eV": {"r²SCAN+rVV10": [-6.908, -5.222], "rev-vdW-DF2": [-6.669, -5.5], "rev-vdW-DF2 with spin–orbit coupling": [-6.66, -5.496], "optB86b-vdW": [-6.644, -5.437], "LDA": [-6.553, -5.456], "HSE06": [-7.244, -5.004]}, "their_places": {"r²SCAN+rVV10": ["0.41 of the way from Γ to K, with 50% and 50% on the layers from the bottom", "M, with 29% and 71% on the layers from the bottom"], "rev-vdW-DF2 with spin–orbit coupling": ["0.41 of the way from Γ to K, with 51% and 49% on the layers from the bottom", "M, with 27% and 73% on the layers from the bottom"], "HSE06": ["0.41 of the way from Γ to K, with 50% and 50% on the layers from the bottom", "M, with 32% and 68% on the layers from the bottom"]}}, "bridge": {"sites": "midway between the hollows", "energy_over_the_first_hollow_meV_per_cell": {"r²SCAN+rVV10": 51.47, "LDA": 63.14, "HSE06-D3(BJ)": 61.16}, "spacing_A": {"r²SCAN+rVV10": 2.742, "LDA": 2.528}, "upward_force_left_on_the_upper_layer_eV_per_A_per_cell": {"HSE06-D3(BJ)": -0.127}}, "eclipsed": {"sites": "AbC CbA", "energy_over_the_first_hollow_meV_per_cell": {"r²SCAN+rVV10": 270.87, "rev-vdW-DF2": 299.82, "optB86b-vdW": 296.18, "LDA": 307.99, "HSE06-D3(BJ)": 315.05}, "spacing_A": {"r²SCAN+rVV10": 3.306, "rev-vdW-DF2": 3.255, "optB86b-vdW": 3.254, "LDA": 3.201}, "upward_force_left_on_the_upper_layer_eV_per_A_per_cell": {"HSE06-D3(BJ)": -0.109}}}, "sliding_between_the_hollows": {"change_in_the_step_from_the_first_to_the_second_mV": {"r²SCAN+rVV10": -82.8, "rev-vdW-DF2": -122.5, "optB86b-vdW": -116.3, "LDA": -148.9, "HSE06-D3(BJ)": -74.1}, "half_the_change_in_polarisation_pC_per_m": {"r²SCAN+rVV10": 0.367, "rev-vdW-DF2": 0.542, "optB86b-vdW": 0.515, "LDA": 0.659, "HSE06-D3(BJ)": 0.328}, "methods_agree_on_that_change's_sign": "yes", "barrier_from_the_lower_hollow_meV_per_cell": {"r²SCAN+rVV10": 51.47, "LDA": 63.14}, "barrier_from_the_lower_hollow_meV_per_A2": {"r²SCAN+rVV10": 4.448, "LDA": 5.566}, "largest_shear_stress_out_of_the_lower_hollow_MPa": {"r²SCAN+rVV10": 1054.0, "rev-vdW-DF2": 1168.0, "optB86b-vdW": 1154.0, "LDA": 1322.0}}, "lone_wall_between_opposite_domains": {"model": "These are worked out from each method's sliding curve and the layer's stiffness, by the continuum Frenkel–Kontorova model of two flat sheets that share the strain, and not from a cell with a wall in it. A shear wall runs along the slip, and a tensile one across it. The width is the slip over its steepest gradient.", "layer's_C11_and_C12_N_per_m": {"r²SCAN+rVV10": [81.4, 19.9], "rev-vdW-DF2": [72.2, 17.1], "optB86b-vdW": [73.3, 17.4], "LDA": [77.5, 18.6]}, "shear_wall's_energy_eV_per_nm": {"r²SCAN+rVV10": 1.289, "rev-vdW-DF2": 1.29, "optB86b-vdW": 1.288, "LDA": 1.387}, "shear_wall's_width_nm": {"r²SCAN+rVV10": 2.19, "rev-vdW-DF2": 1.97, "optB86b-vdW": 2.0, "LDA": 1.9}, "tensile_wall's_energy_eV_per_nm": {"r²SCAN+rVV10": 2.097, "rev-vdW-DF2": 2.088, "optB86b-vdW": 2.087, "LDA": 2.25}, "tensile_wall's_width_nm": {"r²SCAN+rVV10": 3.57, "rev-vdW-DF2": 3.2, "optB86b-vdW": 3.23, "LDA": 3.08}}, "r²SCAN+rVV10_along_the_long_diagonal": {"shift_from_the_eclipsed_stacking_A": [0.0, 1.055, 2.11, 2.638, 3.165], "energy_meV_per_cell": [270.87, 161.37, 0.0, 28.52, 51.47], "spacing_A": [3.306, 3.002, 2.627, 2.685, 2.742], "potential's_step_mV": [0.0, 11.2, 41.4, 29.7, 0.0]}, "r²SCAN+rVV10_structure_in_the_first_hollow": {"cell_A": [[3.1655, -1.8276, 0.0], [3.1655, 1.8276, 0.0], [0.0, 0.0, 24.0]], "fractional_positions": {"S": "0.0000 0.0000 0.3247; 0.6667 0.6667 0.4452; 0.0000 0.0000 0.5547; 0.3333 0.3333 0.6752", "Sn": "0.3333 0.3333 0.3849; 0.6667 0.6667 0.6152"}}, "run_times": ["r²SCAN+rVV10 relaxation in VASP, 7 runs (3 to 6 atoms): 62 to 343 s each on 8 vCPUs (AMD EPYC, Intel Xeon).", "r²SCAN+rVV10 relaxation in VASP, 4 runs (6 atoms): 488 to 640 s each on 16 vCPUs (AMD EPYC, Intel Xeon).", "r²SCAN+rVV10 single point and bands in VASP (6 atoms): 132 s on 16 vCPUs (AMD EPYC).", "r²SCAN+rVV10 single points in VASP (6 atoms): 546 s on 8 vCPUs (AMD EPYC).", "rev-vdW-DF2 relaxation in VASP, 9 runs (3 to 6 atoms): 35 to 507 s each on 8 vCPUs (AMD EPYC, Intel Xeon).", "rev-vdW-DF2 single point and bands in VASP (6 atoms): 122 s on 8 vCPUs (AMD EPYC).", "rev-vdW-DF2 single point and bands with spin–orbit coupling in VASP (6 atoms): 256 s on 16 vCPUs (AMD EPYC).", "rev-vdW-DF2 single points in VASP (6 atoms): 228 s on 8 vCPUs (Intel Xeon).", "optB86b-vdW relaxation in VASP, 9 runs (3 to 6 atoms): 33 to 422 s each on 8 vCPUs (AMD EPYC, Intel Xeon).", "optB86b-vdW single point and bands in VASP (6 atoms): 117 s on 8 vCPUs (AMD EPYC).", "optB86b-vdW single points in VASP (6 atoms): 229 s on 8 vCPUs (AMD EPYC).", "LDA relaxation in VASP, 9 runs (3 to 6 atoms): 18 to 527 s each on 8 vCPUs (AMD EPYC, Intel Xeon).", "LDA single point and bands in VASP (6 atoms): 84 s on 8 vCPUs (AMD EPYC).", "LDA single points in VASP (6 atoms): 182 s on 8 vCPUs (Intel Xeon).", "HSE06-D3(BJ) single point in VASP, 3 runs (6 atoms): 634 to 1,295 s each on 32 vCPUs (AMD EPYC).", "r²SCAN+rVV10 single points with spin in VASP (6 atoms): 418 s on 8 vCPUs (Intel Xeon).", "r²SCAN+rVV10 single points of the layers, together and alone, in VASP (6 atoms): 255 s on 8 vCPUs (AMD EPYC)."]}